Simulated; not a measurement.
{"series": "SiH2* → SiH* + H* on CoSi(100)", "what_changes": "the layer that covers the face", "about": "These values are gathered from the members' own records, and the series may have further members that aren't given here. A pair of members is compared in the methods that have both. The methods disagree on it if two put it in opposite orders, each by more than any stated margin, and it's otherwise too close to tell if one is within that margin. Signs are counted likewise. A percentage is null where the mean size is within the margin. Agreement between methods doesn't show that they're right.", "quantities": [{"quantity": "the top above the reactants, in eV", "methods_and_checks": ["Plane-wave PAW DFT. rev-vdW-DF2 made the structures and vibrations, from starts that learned potentials proposed, and r²SCAN+rVV10, optB88-vdW and RPBE are single points on those structures. optB88-vdW is close kin to rev-vdW-DF2, so their agreement shows little. RPBE has no dispersion, so it binds large fragments too weakly, to the slab and to each other. A star marks what is adsorbed. Energies are electronic, with no zero-point energy unless they say so. PET-MAD ran with D3 dispersion. A covered cell keeps its whole layer, and no barrier to getting through that is counted. Against 15 barriers of small molecules on Ru, Rh, Ir and NiAl, derived from measurements (three are those of functionals that match molecular beams, one of them RPBE), the mean absolute error was 0.41 eV (46% of the mean size) in rev-vdW-DF2, 0.50 (55%) in r²SCAN+rVV10, 0.35 (39%) in optB88-vdW and 0.16 (18%) in RPBE. On average rev-vdW-DF2 put the 7 from the gas 0.56 eV (77%) too low, the 5 splittings on the surface 0.29 eV (31%) too low and the 3 recombinations 0.28 eV (22%) too high. In rev-vdW-DF2, 29 differences between them of over 0.2 eV (0.87 on average) were 58% off, and 86% had the right sign. So rev-vdW-DF2 missed our pass mark (0.2 eV and 25%, with differences under 50% off and 85% right in sign). RPBE met it. Trends between faces are barely tested. No measured case had a halogen, a precursor or a large ligand, or was on Mo or a silicide. That check is of clean faces. Among spectators only two values were checked, water's binding among O on Ru and CO's barrier to burning among O on Rh (with 0.44 of a layer, against the measured 0.5), and the mean absolute error was 0.18 eV (20% of the mean size) in rev-vdW-DF2, 0.33 (37%) in r²SCAN+rVV10, 0.18 (21%) in optB88-vdW and 0.27 (30%) in RPBE. These are too few for a pass."], "members": [{"member": "none", "rev-vdW-DF2": 0.19, "r²SCAN+rVV10": 0.25, "optB88-vdW": 0.19, "RPBE": 0.21}, {"member": "Si*, 15 in the cell, or 12.8 a nm²", "note": "Its own record lists doubts.", "rev-vdW-DF2": 0.87, "r²SCAN+rVV10": 1.11, "optB88-vdW": 0.89, "RPBE": 0.86}], "agreement": {"margin": 0.05, "all methods but RPBE": {"on_each_member's_sign": {"agree": 2, "disagree": 0}, "on_each_pair's_order": {"agree": 1, "disagree": 0}}, "all methods": {"on_each_member's_sign": {"agree": 2, "disagree": 0}, "on_each_pair's_order": {"agree": 1, "disagree": 0}}, "r²SCAN+rVV10 against rev-vdW-DF2": {"on_each_member's_sign": {"agree": 2, "disagree": 0}, "on_each_pair's_order": {"agree": 1, "disagree": 0}, "mean_difference": 0.15, "mean_absolute_difference_as_percent_of_the_mean_size": 28.3, "mean_absolute_difference_in_changes_between_members_as_percent_of_their_mean_size": 26.5}, "optB88-vdW against rev-vdW-DF2": {"on_each_member's_sign": {"agree": 2, "disagree": 0}, "on_each_pair's_order": {"agree": 1, "disagree": 0}, "mean_difference": 0.01, "mean_absolute_difference_as_percent_of_the_mean_size": 1.9, "mean_absolute_difference_in_changes_between_members_as_percent_of_their_mean_size": 2.9}, "RPBE against rev-vdW-DF2": {"on_each_member's_sign": {"agree": 2, "disagree": 0}, "on_each_pair's_order": {"agree": 1, "disagree": 0}, "mean_difference": 0.005, "mean_absolute_difference_as_percent_of_the_mean_size": 2.8, "mean_absolute_difference_in_changes_between_members_as_percent_of_their_mean_size": 4.4}}}]}